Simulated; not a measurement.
{"film": "amorphous Y₂O₃", "guest": "K", "method": "Plane-wave PAW DFT in our DFT code, at Γ, in fixed periodic cells with one added atom of the guest. Many starts were proposed by a learned potential, and r²SCAN found every structure here, with a cutoff of 330 eV, coarse grids and a held total spin. Energies are single points at those structures, with a free spin and the program's search for lower electronic states, in r²SCAN, r²SCAN+rVV10 and PBEsol at 570 eV, and in HSE06 and DD-PBE0 at 510 eV. (The cutoffs are smooth, and the program's warnings quote their upper ends, 10% higher.) Another method may prefer another site, spin or path than r²SCAN's. DD-PBE0 is PBE0 with 1/ε∞ of exact exchange, here 0.26. A full shell with a wide gap was tested for a magnetic state only in r²SCAN. There is no spin–orbit coupling, and no thermal or zero-point term. A cell's highest filled and lowest empty Kohn–Sham levels are given where they lie at the guest, shifted for its images, which can put them outside the gap.", "cells": "The film is modelled by 6 periodic cells, with no surface, which were chosen from 12 for a low energy and a wide gap. First the learned potential PET-MAD-S 1.6 quenched them from the melt at a median rate of about 600 K/ps, with springs to keep hot anions from pairing. r²SCAN, in an earlier build of our DFT code, then aged each by keeping whichever of over 100 local disturbances lowered it, and r²SCAN+rVV10 relaxed it to zero stress. This record uses 1 of them. Cell 1 is left out, as its film partly crystallised during the searches.", "check_against_measurements": "We found no measured energy of solution or charge level to check these against. Ten ions' bonds in silica, two silicate glasses and As₂Se₃ were a mean of 3.7% from those in X-ray absorption, and mostly too long, which missed our mark of 3%. The measured ions have compensating charges nearby, which these lack, and six are in a glass of another composition.", "known_errors": "Cells scatter by a median 0.14 eV, and in 10 trials another seed's first search moved the stablest energy by a mean of 0.15 eV (each about 6% of a typical one), and at worst by 0.65 eV. In cells four times as large, 9 energies at charge +1 moved by a mean of 0.02 eV (about 1%), 16 at +2 by 0.10 eV (2%), and 10 at higher charges by 0.25 eV (5%), and at worst by 0.53 eV. About a tenth of charged sites have a potential that is centred away from the guest, and can be further off. VASP's r²SCAN, at the same structures, differed from 21 energies of solution by a mean of 0.04 eV (1.5%). A search twice as hard found a site over 0.1 eV lower for 16 of 81 charges, and ended that much higher for 3. Real films have rarer and deeper sites, and other defects, than a few small cells do, and their density may differ.", "film_alone": {"atoms_in_a_cell": {"O": 63, "Y": 42}, "density_g_per_cm3": 5.19, "r²SCAN_permittivity_at_Γ_as_a_median_of_three_cells": {"static": 17.87, "optical": 3.85}, "gap_at_Γ_eV": {"r²SCAN": 4.22, "r²SCAN+rVV10": 4.15, "PBEsol": 3.64, "HSE06": 5.21, "DD-PBE0": 6.03}}, "definitions": "An energy of solution is that of moving one atom from its own crystal (bcc K, relaxed in each semilocal method on a dense mesh), or from the vacuum, to the lowest site found in a cell. Any electrons go to or from the middle of that method's gap. A real contact sets another Fermi level, and each eV higher adds the charge × 1 eV, so a negative energy needn't mean that the metal dissolves. A charge is the whole cell's, and needn't be the guest's oxidation state. Its images are corrected by Kumagai and Oba's scheme. Charges from 0 to +1 were tried. A learned potential relaxed over 100 starts in a cell, in its voids and its bonds, and at each charge r²SCAN relaxed the lowest few and some others. The guest replaces no atom, so a slow reaction with the film could end lower. A charge has values only if r²SCAN leaves no loose electron, hole or spin in the film in at least half of the cells, though the film's own bonds may take up or give a pair of electrons. A level under 0 or over the gap lies in a band. Two of the film's atoms count as bonded up to 0.33 Å over their covalent radii's sum, unless both are Si, Ge, B or P and they share two or more N, O or C neighbours. A bond is listed as broken or made only if their distance also changes by over 0.5 Å, and a metal's contacts with metals, Si or Ge aren't listed.", "stablest_charge_at_mid-gap": {"r²SCAN": "+1", "r²SCAN+rVV10": "+1", "PBEsol": "+1", "HSE06": "+1", "DD-PBE0": "+1"}, "its_mean_energy_of_solution_eV": {"from_its_crystal": {"r²SCAN": -0.33, "r²SCAN+rVV10": -0.61, "PBEsol": -0.46}, "from_the_free_atom": {"r²SCAN": -1.18, "r²SCAN+rVV10": -1.52, "PBEsol": -1.39, "HSE06": -1.17, "DD-PBE0": -1.23}}, "references'_moments_μB": {"the_free_atom": 1.0}, "methods_agree_on": {"the_sign_from_its_crystal": true, "the_sign_from_the_free_atom": true}, "by_charge": {"+1": {"mean_from_its_crystal_eV": {"r²SCAN": -0.33, "r²SCAN+rVV10": -0.61, "PBEsol": -0.46}, "mean_from_the_free_atom_eV": {"r²SCAN": -1.18, "r²SCAN+rVV10": -1.52, "PBEsol": -1.39, "HSE06": -1.17, "DD-PBE0": -1.23}, "r²SCAN_lowest_sites": {"cell 2": {"from_its_crystal_eV": -0.33, "charge_correction_in_that_eV": 0.17, "film's_bonds_changed": {"broken": {"Y–O": 9}, "made": {"Y–O": 8}}, "neighbours_Å": "O 2.43, O 2.48, O 2.61, O 2.61, O 2.68, O 2.94, Y 3.00, Y 3.09, Y 3.10", "guest's_Bader_charge_e": 0.77, "cell's_moment_μB": 0, "atoms_within_3.6_Å_of_the_guest_xyz": "O -1.48 1.73 0.85; O 2.09 1.09 0.77; O 1.60 0.22 -2.05; O -0.96 -2.21 1.02; O -1.62 -0.40 -2.10; O 1.36 -2.40 -1.02; Y -2.52 -1.58 -0.35; Y 0.32 -1.45 -2.71; Y 2.97 -0.72 -0.52; Y 0.37 2.70 1.59"}}}}, "charges_with_no_value": {"0": "In r²SCAN an electron lies in the film, away from the guest, in most or all of the cells."}, "run_times": ["the guest's starting places, by geometry alone: 7 s on 4 vCPUs (AMD EPYC).", "relaxations with a learned potential, and not DFT, 4 runs (106 atoms): 6 to 21 s each on one shared H100.", "relaxations at each charge, in r²SCAN at the searches' cutoff, in our DFT code (106 atoms): 1,359 s on 8 vCPUs (Intel Xeon).", "single points in r²SCAN, then r²SCAN+rVV10, then PBEsol, with the search for lower states, in our DFT code, 2 runs (105 to 106 atoms): 120 to 152 s each on 8 vCPUs (AMD EPYC, Intel Xeon).", "single points in HSE06, then DD-PBE0, with the search for lower states, in our DFT code (105 atoms): 14 s on one H200.", "relaxations at each charge, in r²SCAN at the searches' cutoff, in our DFT code: 4 s on 4 vCPUs (Intel Xeon).", "relaxations of the film with the guest taken out, in r²SCAN at the searches' cutoff, in our DFT code (105 atoms): 175 s on 4 vCPUs (Intel Xeon).", "single points in HSE06, then DD-PBE0, with the search for lower states, in our DFT code (106 atoms): 16 s on one H100.", "the free atom in r²SCAN, in our DFT code (1 atoms): 40 s on 8 vCPUs (AMD EPYC).", "the free atom in r²SCAN+rVV10, in our DFT code (1 atoms): 37 s on 8 vCPUs (AMD EPYC).", "the free atom in PBEsol, in our DFT code (1 atoms): 19 s on 8 vCPUs (AMD EPYC).", "the free atom in HSE06, in our DFT code (1 atoms): 25 s on 8 vCPUs (AMD EPYC).", "the free atom in DD-PBE0, in our DFT code (1 atoms): 28 s on 8 vCPUs (AMD EPYC).", "the guest's own crystal, relaxed in r²SCAN, in our DFT code (1 atoms): 12 s on 8 vCPUs (AMD EPYC).", "the guest's own crystal, relaxed in r²SCAN+rVV10, in our DFT code (1 atoms): 15 s on 8 vCPUs (AMD EPYC).", "the guest's own crystal, relaxed in PBEsol, in our DFT code (1 atoms): 11 s on 8 vCPUs (AMD EPYC)."]}